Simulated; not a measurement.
{"material": "amorphous Lu₂O₃ on Si", "family": "amorphous insulators on silicon, germanium and other cubic channels", "design": {"channel": "Si", "host": "Lu", "guest": null, "share": 0.5, "nitrogen": 0}, "what": "one periodic stack of partly crystallised Lu₂O₃ and Si(001), with two interfaces", "formula": "Lu44O82Si88", "method": "A stack is periodic, with two abrupt interfaces on Si(001), and has no native oxide, interlayer, hydrogen or fixed charge. The insulator has just enough extra anions to take the electrons of the faces' cut bonds. The insulator was melted and quenched between the faces by the learned potential PET-MAD, with every mass set to 25 u, under restraints that keep the channel whole, its back bonds free of anions, the anions apart and the film unpolarised. Then r²SCAN relaxed it for up to about eight steps at one k-point, with the channel's inner planes held, and lined up the two sides by the potentials at their atoms. The insulator's edges are medians over 6 cells of the glass alone, which PET-MAD quenched and r²SCAN relaxed. They are from PBE0 with 1/ε∞ of exact exchange, in one snapshot of PET-MAD's zero-point and 300 K vibrations. The channel's edges are HSE06's at r²SCAN's lattice, with the valence edge raised as spin–orbit coupling raises r²SCAN's. The code is our DFT code, but for the channel's lattice and spin–orbit shift and the glass's ε∞, which are VASP's.", "check_against_measurements": {"summary": "This method failed its check, against internal photoemission from one group on 12 channels and photoemission from seven groups on silicon. Between channels, a change in the insulator's conduction edge over the channel's valence edge was 0.68 eV off (root mean square), where 0.5 was allowed and predicting no change gives 0.70. A change of insulator was 0.69 eV off for electrons, against 0.64, and 0.87 for holes, against 0.92. Without silica, both were about twice as far off as predicting no change. Against internal photoemission, the conduction edges of insulators other than silica lay 0.5 eV too low on silicon, on average, and 0.5 eV too high on germanium. Barriers for holes were 0.7 eV too high on average, and Al₂O₃'s and HfO₂'s on silicon 0.9 to 2.3 eV too high. Nine of the alloy channels weren't compared, SiGe among them. The channel's gap, which the barrier for electrons subtracts, is unchecked, as are the density, the permittivity and the bonds.", "properties": {}}, "caveats": ["The potential feels no long-range field, and it sets where the ions near the interface end up, and so the interface's dipole. Melting eight pairs again in r²SCAN moved their mean barriers by up to 0.7 eV, and the standard errors leave that out.", "A stack has a gap if r²SCAN gives it over 0.3 eV at its one k-point. The others are averaged in, and the mean is unsound if they are the majority.", "By our own rule, a cell is partly crystallised if its cations' strongest Bragg peak is over half a perfect crystal's. Glassy ones have 0.15 to 0.4 of it, and some lie between.", "The hybrid's gaps of these glasses can miss those of real films by about 2 eV either way. Silica's is 9.9 eV against a measured 8.9 (Afanas'ev and Stesmans, 2000)."], "against_photoemission": "In this design's mean, the insulator's conduction edge over the channel's valence edge is 0.21 eV below one group's measured value, and the barrier for holes is 0.30 eV above what follows from that group's gap of the insulator.", "this_stack": {"electron_barrier_ev": 2.111, "hole_barrier_ev": 2.267, "r2scan_gap_at_one_k_point_ev": 1.023}, "mean_of_all_stacks": {"electron_barrier_ev": 1.777, "hole_barrier_ev": 2.6, "percent_with_a_gap": 90.0}, "partly_crystallised": true, "strongest_bragg_peak_of_the_cations": 0.566, "mean_atom_of_the_channel_faces": {"bonds_to_insulator_anions": 2.0, "bonds_to_insulator_cations": 0.0, "bonds_along_the_face": 0.0, "share_with_under_four_bonds": 0.0}, "largest_force_left_ev_angstrom": 0.097, "quench_ps": 14.1, "structure_from_learned_potential": {"lattice_angstrom": [[10.88, 0.0, 0.0], [0.0, 10.88, 0.0], [0.0, 0.0, 30.633]], "sites_fractional": [["Si", 0.0082, 0.0147, 0.4429], ["Si", 0.2221, 0.2314, 0.441], ["Si", 0.0199, 0.5169, 0.4426], ["Si", 0.2246, 0.7255, 0.4484], ["Si", 0.5205, 0.009, 0.4465], ["Si", 0.7203, 0.2224, 0.4442], ["Si", 0.5068, 0.5348, 0.4505], ["Si", 0.7257, 0.7314, 0.4437], ["Si", 0.1228, 0.3758, 0.3964], ["Si", 0.3758, 0.1203, 0.4034], ["Si", 0.1209, 0.8685, 0.4029], ["Si", 0.3708, 0.6301, 0.401], ["Si", 0.6157, 0.3806, 0.406], ["Si", 0.8677, 0.1241, 0.3982], ["Si", 0.6229, 0.8735, 0.3982], ["Si", 0.8707, 0.6218, 0.4014], ["Si", 0.9957, 0.2492, 0.3541], ["Si", 0.2484, 0.9968, 0.3576], ["Si", 0.9955, 0.7488, 0.3565], ["Si", 0.253, 0.5016, 0.355], ["Si", 0.4971, 0.2519, 0.3581], ["Si", 0.748, 0.9966, 0.3541], ["Si", 0.4963, 0.7498, 0.3549], ["Si", 0.746, 0.4952, 0.3574], ["Si", 0.125, 0.125, 0.3108], ["Si", 0.375, 0.375, 0.3108], ["Si", 0.125, 0.625, 0.3108], ["Si", 0.375, 0.875, 0.3108], ["Si", 0.625, 0.125, 0.3108], ["Si", 0.875, 0.375, 0.3108], ["Si", 0.625, 0.625, 0.3108], ["Si", 0.875, 0.875, 0.3108], ["Si", 0.0, 0.0, 0.2664], ["Si", 0.25, 0.25, 0.2664], ["Si", 0.0, 0.5, 0.2664], ["Si", 0.25, 0.75, 0.2664], ["Si", 0.5, 0.0, 0.2664], ["Si", 0.75, 0.25, 0.2664], ["Si", 0.5, 0.5, 0.2664], ["Si", 0.75, 0.75, 0.2664], ["Si", 0.125, 0.375, 0.222], ["Si", 0.375, 0.125, 0.222], ["Si", 0.125, 0.875, 0.222], ["Si", 0.375, 0.625, 0.222], ["Si", 0.625, 0.375, 0.222], ["Si", 0.875, 0.125, 0.222], ["Si", 0.625, 0.875, 0.222], ["Si", 0.875, 0.625, 0.222], ["Si", 0.0, 0.25, 0.1776], ["Si", 0.25, 0.0, 0.1776], ["Si", 0.0, 0.75, 0.1776], ["Si", 0.25, 0.5, 0.1776], ["Si", 0.5, 0.25, 0.1776], ["Si", 0.75, 0.0, 0.1776], ["Si", 0.5, 0.75, 0.1776], ["Si", 0.75, 0.5, 0.1776], ["Si", 0.125, 0.125, 0.1332], ["Si", 0.375, 0.375, 0.1332], ["Si", 0.125, 0.625, 0.1332], ["Si", 0.375, 0.875, 0.1332], ["Si", 0.625, 0.125, 0.1332], ["Si", 0.875, 0.375, 0.1332], ["Si", 0.625, 0.625, 0.1332], ["Si", 0.875, 0.875, 0.1332], ["Si", 0.0028, 0.996, 0.089], ["Si", 0.2587, 0.2431, 0.0862], ["Si", 0.0084, 0.4931, 0.0903], ["Si", 0.2541, 0.7461, 0.0904], ["Si", 0.4965, 0.0039, 0.0871], ["Si", 0.7501, 0.2482, 0.091], ["Si", 0.4983, 0.5016, 0.0879], ["Si", 0.7453, 0.7549, 0.0887], ["Si", 0.1348, 0.3679, 0.0435], ["Si", 0.3799, 0.1232, 0.0357], ["Si", 0.1311, 0.8683, 0.0463], ["Si", 0.376, 0.6292, 0.0428], ["Si", 0.6241, 0.3695, 0.0466], ["Si", 0.8739, 0.1223, 0.0479], ["Si", 0.6187, 0.879, 0.0428], ["Si", 0.8792, 0.6254, 0.0514], ["Si", 0.9877, 0.2541, 0.0039], ["Si", 0.2679, 0.9627, 0.9978], ["Si", 0.0149, 0.7276, 0.0047], ["Si", 0.2316, 0.5215, 0.0003], ["Si", 0.5342, 0.2401, 0.9938], ["Si", 0.7322, 0.0233, 0.0021], ["Si", 0.4854, 0.7664, 0.996], ["Si", 0.78, 0.475, 0.0114], ["O", 0.6789, 0.3843, 0.88], ["Lu", 0.984, 0.2498, 0.4915], ["O", 0.9112, 0.6402, 0.8118], ["O", 0.496, 0.6284, 0.6656], ["Lu", 0.6325, 0.5814, 0.6163], ["Lu", 0.178, 0.9925, 0.7833], ["Lu", 0.3227, 0.741, 0.7983], ["O", 0.0175, 0.1792, 0.9603], ["Lu", 0.8895, 0.8842, 0.5414], ["O", 0.152, 0.3527, 0.7463], ["O", 0.2706, 0.7108, 0.614], ["Lu", 0.5955, 0.8171, 0.5263], ["O", 0.1134, 0.7855, 0.7885], ["Lu", 0.9833, 0.9815, 0.9321], ["O", 0.612, 0.642, 0.464], ["O", 0.7107, 0.9242, 0.5645], ["Lu", 0.9091, 0.0113, 0.8313], ["Lu", 0.5507, 0.7306, 0.7192], ["Lu", 0.3237, 0.6619, 0.5499], ["Lu", 0.041, 0.7467, 0.8561], ["O", 0.0269, 0.7981, 0.6859], ["O", 0.7883, 0.9611, 0.9583], ["O", 0.8941, 0.3778, 0.9953], ["O", 0.819, 0.8892, 0.784], ["O", 0.5206, 0.6877, 0.7924], ["O", 0.8219, 0.044, 0.6751], ["O", 0.743, 0.7415, 0.6374], ["O", 0.3872, 0.0789, 0.8897], ["Lu", 0.3374, 0.2806, 0.7476], ["Lu", 0.9948, 0.2225, 0.7639], ["O", 0.022, 0.033, 0.7398], ["O", 0.0305, 0.2201, 0.653], ["O", 0.2599, 0.4826, 0.5718], ["O", 0.1821, 0.9795, 0.9552], ["O", 0.4966, 0.0075, 0.6319], ["O", 0.7683, 0.7972, 0.4889], ["O", 0.9086, 0.3418, 0.7185], ["Lu", 0.4185, 0.269, 0.8813], ["O", 0.9701, 0.4497, 0.4869], ["O", 0.2273, 0.9627, 0.6718], ["O", 0.3586, 0.8041, 0.7305], ["O", 0.4867, 0.9371, 0.4903], ["O", 0.4475, 0.4896, 0.8748], ["O", 0.1008, 0.6036, 0.9905], ["Lu", 0.682, 0.9421, 0.6347], ["O", 0.2892, 0.4985, 0.9537], ["Lu", 0.7414, 0.2252, 0.9103], ["Lu", 0.3424, 0.536, 0.6369], ["Lu", 0.0938, 0.508, 0.7854], ["O", 0.8964, 0.1173, 0.889], ["O", 0.8248, 0.1521, 0.7924], ["O", 0.2771, 0.5453, 0.8081], ["O", 0.6018, 0.9118, 0.7033], ["O", 0.4321, 0.5002, 0.4943], ["Lu", 0.8194, 0.2408, 0.666], ["O", 0.9802, 0.5692, 0.7304], ["O", 0.9576, 0.7628, 0.9573], ["O", 0.9554, 0.9143, 0.6076], ["Lu", 0.0349, 0.0101, 0.6671], ["Lu", 0.06, 0.4392, 0.6863], ["O", 0.1112, 0.1275, 0.4481], ["O", 0.9626, 0.2901, 0.5559], ["O", 0.3077, 0.0936, 0.7527], ["O", 0.6183, 0.861, 0.8619], ["Lu", 0.2569, 0.5313, 0.8849], ["O", 0.9874, 0.3718, 0.8176], ["O", 0.1214, 0.6174, 0.4592], ["Lu", 0.5098, 0.0062, 0.8385], ["Lu", 0.933, 0.7308, 0.6276], ["Lu", 0.7133, 0.7391, 0.8145], ["Lu", 0.7201, 0.8047, 0.9151], ["O", 0.6211, 0.1172, 0.4581], ["O", 0.7861, 0.2584, 0.4907], ["O", 0.3316, 0.9203, 0.8243], ["O", 0.0504, 0.5672, 0.8849], ["O", 0.5173, 0.249, 0.5457], ["O", 0.3766, 0.8655, 0.9794], ["Lu", 0.4071, 0.0103, 0.6968], ["Lu", 0.3573, 0.3497, 0.5333], ["O", 0.9321, 0.6972, 0.5593], ["O", 0.2742, 0.7658, 0.4952], ["O", 0.2163, 0.5549, 0.6877], ["O", 0.6747, 0.2142, 0.6198], ["O", 0.5191, 0.3129, 0.9478], ["Lu", 0.5599, 0.3526, 0.684], ["Lu", 0.0515, 0.2598, 0.874], ["O", 0.4703, 0.4312, 0.7375], ["O", 0.6834, 0.2303, 0.7208], ["O", 0.2157, 0.2871, 0.4903], ["O", 0.4468, 0.2916, 0.8109], ["Lu", 0.9507, 0.5278, 0.9407], ["O", 0.7544, 0.5356, 0.9636], ["Lu", 0.6456, 0.2407, 0.7963], ["O", 0.9612, 0.0141, 0.4935], ["Lu", 0.8317, 0.4749, 0.847], ["O", 0.7404, 0.4704, 0.5685], ["O", 0.6968, 0.4456, 0.7939], ["O", 0.6212, 0.1563, 0.8634], ["Lu", 0.9406, 0.761, 0.7481], ["O", 0.2462, 0.7301, 0.8729], ["O", 0.8759, 0.8512, 0.8766], ["Lu", 0.4875, 0.4908, 0.8037], ["Lu", 0.7901, 0.4963, 0.7331], ["O", 0.2299, 0.3304, 0.8814], ["O", 0.0094, 0.4845, 0.6194], ["O", 0.0896, 0.9397, 0.8737], ["Lu", 0.5925, 0.5192, 0.9182], ["O", 0.5755, 0.0631, 0.7781], ["O", 0.4149, 0.214, 0.6843], ["O", 0.725, 0.63, 0.8795], ["O", 0.6502, 0.1418, 0.981], ["Lu", 0.1111, 0.3076, 0.5983], ["Lu", 0.6986, 0.2857, 0.556], ["Lu", 0.7317, 0.0266, 0.7389], ["O", 0.4876, 0.4067, 0.6219], ["Lu", 0.274, 0.9197, 0.8932], ["O", 0.0781, 0.1284, 0.8202], ["Lu", 0.9229, 0.5059, 0.5545], ["Lu", 0.4579, 0.187, 0.6105], ["O", 0.722, 0.4602, 0.6703], ["Lu", 0.2248, 0.7677, 0.678], ["O", 0.7402, 0.6858, 0.7431], ["O", 0.5133, 0.6817, 0.5662], ["O", 0.9061, 0.3697, 0.9045], ["O", 0.2803, 0.2293, 0.5854], ["O", 0.5586, 0.7119, 0.954]]}, "structure_after_r2scan": {"lattice_angstrom": [[10.88, 0.0, 0.0], [0.0, 10.88, 0.0], [0.0, 0.0, 30.633]], "sites_fractional": [["Si", 0.0097, 0.0164, 0.4416], ["Si", 0.2235, 0.2332, 0.4406], ["Si", 0.0231, 0.5156, 0.4435], ["Si", 0.226, 0.7281, 0.4465], ["Si", 0.523, 0.0088, 0.4446], ["Si", 0.7224, 0.2234, 0.4418], ["Si", 0.5183, 0.5303, 0.4445], ["Si", 0.7338, 0.7305, 0.4413], ["Si", 0.1254, 0.377, 0.3963], ["Si", 0.3764, 0.1207, 0.4033], ["Si", 0.1216, 0.8694, 0.4017], ["Si", 0.3737, 0.6309, 0.4005], ["Si", 0.6226, 0.3792, 0.4019], ["Si", 0.8693, 0.1234, 0.3972], ["Si", 0.6266, 0.8731, 0.3974], ["Si", 0.8759, 0.6186, 0.4006], ["Si", 0.9974, 0.2502, 0.3541], ["Si", 0.2488, 0.9982, 0.357], ["Si", 0.997, 0.7488, 0.3557], ["Si", 0.2542, 0.5035, 0.3546], ["Si", 0.4976, 0.2506, 0.357], ["Si", 0.7486, 0.9972, 0.3533], ["Si", 0.4977, 0.7507, 0.3544], ["Si", 0.7497, 0.4965, 0.3555], ["Si", 0.125, 0.125, 0.3108], ["Si", 0.375, 0.375, 0.3108], ["Si", 0.125, 0.625, 0.3108], ["Si", 0.375, 0.875, 0.3108], ["Si", 0.625, 0.125, 0.3108], ["Si", 0.875, 0.375, 0.3108], ["Si", 0.625, 0.625, 0.3108], ["Si", 0.875, 0.875, 0.3108], ["Si", 0.0, 0.0, 0.2664], ["Si", 0.25, 0.25, 0.2664], ["Si", 0.0, 0.5, 0.2664], ["Si", 0.25, 0.75, 0.2664], ["Si", 0.5, 0.0, 0.2664], ["Si", 0.75, 0.25, 0.2664], ["Si", 0.5, 0.5, 0.2664], ["Si", 0.75, 0.75, 0.2664], ["Si", 0.125, 0.375, 0.222], ["Si", 0.375, 0.125, 0.222], ["Si", 0.125, 0.875, 0.222], ["Si", 0.375, 0.625, 0.222], ["Si", 0.625, 0.375, 0.222], ["Si", 0.875, 0.125, 0.222], ["Si", 0.625, 0.875, 0.222], ["Si", 0.875, 0.625, 0.222], ["Si", 0.0, 0.25, 0.1776], ["Si", 0.25, 0.0, 0.1776], ["Si", 0.0, 0.75, 0.1776], ["Si", 0.25, 0.5, 0.1776], ["Si", 0.5, 0.25, 0.1776], ["Si", 0.75, 0.0, 0.1776], ["Si", 0.5, 0.75, 0.1776], ["Si", 0.75, 0.5, 0.1776], ["Si", 0.125, 0.125, 0.1332], ["Si", 0.375, 0.375, 0.1332], ["Si", 0.125, 0.625, 0.1332], ["Si", 0.375, 0.875, 0.1332], ["Si", 0.625, 0.125, 0.1332], ["Si", 0.875, 0.375, 0.1332], ["Si", 0.625, 0.625, 0.1332], ["Si", 0.875, 0.875, 0.1332], ["Si", 0.002, 0.997, 0.0885], ["Si", 0.257, 0.2454, 0.0866], ["Si", 0.0068, 0.4955, 0.0902], ["Si", 0.2535, 0.7461, 0.0901], ["Si", 0.4966, 0.0041, 0.0873], ["Si", 0.7519, 0.247, 0.0908], ["Si", 0.4977, 0.5025, 0.0877], ["Si", 0.7461, 0.7546, 0.0884], ["Si", 0.133, 0.3718, 0.0442], ["Si", 0.3794, 0.126, 0.0363], ["Si", 0.129, 0.8674, 0.0458], ["Si", 0.3756, 0.6305, 0.0418], ["Si", 0.6243, 0.3692, 0.0471], ["Si", 0.8778, 0.1257, 0.0459], ["Si", 0.619, 0.8796, 0.0427], ["Si", 0.8803, 0.627, 0.0496], ["Si", 0.9908, 0.2622, 0.0017], ["Si", 0.2656, 0.9678, 0.9993], ["Si", 0.0183, 0.7264, 0.0016], ["Si", 0.2321, 0.5194, 0.9999], ["Si", 0.5361, 0.2395, 0.9942], ["Si", 0.7333, 0.024, 0.0023], ["Si", 0.4817, 0.7728, 0.9953], ["Si", 0.7777, 0.4751, 0.0112], ["O", 0.6529, 0.3906, 0.8746], ["Lu", 0.9844, 0.2489, 0.493], ["O", 0.8946, 0.6569, 0.813], ["O", 0.4905, 0.6073, 0.6685], ["Lu", 0.6254, 0.5836, 0.6152], ["Lu", 0.1516, 0.9988, 0.7964], ["Lu", 0.316, 0.7513, 0.7972], ["O", 0.0317, 0.2007, 0.9566], ["Lu", 0.8932, 0.8861, 0.5419], ["O", 0.1426, 0.3614, 0.75], ["O", 0.2773, 0.7272, 0.6189], ["Lu", 0.6063, 0.8171, 0.5228], ["O", 0.107, 0.7911, 0.7928], ["Lu", 0.9829, 0.9942, 0.9308], ["O", 0.6193, 0.6405, 0.4598], ["O", 0.7132, 0.9282, 0.5621], ["Lu", 0.8383, 0.0412, 0.8357], ["Lu", 0.5429, 0.7363, 0.7164], ["Lu", 0.327, 0.7092, 0.5536], ["Lu", 0.0326, 0.7621, 0.86], ["O", 0.0106, 0.8008, 0.6872], ["O", 0.7921, 0.9567, 0.9601], ["O", 0.8919, 0.3814, 0.993], ["O", 0.791, 0.9019, 0.7852], ["O", 0.5115, 0.6931, 0.7909], ["O", 0.8051, 0.0498, 0.677], ["O", 0.7141, 0.7561, 0.637], ["O", 0.3961, 0.0916, 0.8912], ["Lu", 0.324, 0.2796, 0.7537], ["Lu", 0.9851, 0.222, 0.7622], ["O", 0.0085, 0.013, 0.745], ["O", 0.0168, 0.2095, 0.6637], ["O", 0.283, 0.5285, 0.563], ["O", 0.1796, 0.9903, 0.957], ["O", 0.474, 0.0243, 0.6317], ["O", 0.7808, 0.7931, 0.4869], ["O", 0.898, 0.3522, 0.7192], ["Lu", 0.3932, 0.2863, 0.8857], ["O", 0.9761, 0.4515, 0.4891], ["O", 0.2123, 0.9673, 0.6717], ["O", 0.3506, 0.8068, 0.7299], ["O", 0.4917, 0.9359, 0.4886], ["O", 0.4313, 0.4992, 0.8783], ["O", 0.105, 0.6036, 0.9862], ["Lu", 0.6612, 0.97, 0.6315], ["O", 0.2918, 0.4861, 0.954], ["Lu", 0.7246, 0.2419, 0.9101], ["Lu", 0.3271, 0.5374, 0.6326], ["Lu", 0.0802, 0.5177, 0.791], ["O", 0.8852, 0.132, 0.8958], ["O", 0.8055, 0.1628, 0.7815], ["O", 0.2673, 0.559, 0.8117], ["O", 0.5781, 0.921, 0.6999], ["O", 0.4533, 0.4754, 0.4863], ["Lu", 0.7982, 0.2507, 0.6682], ["O", 0.9789, 0.5811, 0.7335], ["O", 0.9599, 0.7591, 0.9538], ["O", 0.9478, 0.9271, 0.6083], ["Lu", 0.0201, 0.009, 0.6738], ["Lu", 0.0597, 0.4439, 0.6905], ["O", 0.1109, 0.1305, 0.4468], ["O", 0.9508, 0.2769, 0.557], ["O", 0.271, 0.0963, 0.7561], ["O", 0.6158, 0.8755, 0.8602], ["Lu", 0.2425, 0.5441, 0.8872], ["O", 0.9651, 0.3785, 0.8169], ["O", 0.1238, 0.6194, 0.4569], ["Lu", 0.5037, 0.0234, 0.8373], ["Lu", 0.9035, 0.7536, 0.6313], ["Lu", 0.6996, 0.7437, 0.8128], ["Lu", 0.7138, 0.8152, 0.9143], ["O", 0.6226, 0.1187, 0.4552], ["O", 0.7858, 0.2627, 0.4882], ["O", 0.3303, 0.925, 0.8273], ["O", 0.0363, 0.5699, 0.8818], ["O", 0.5095, 0.2574, 0.546], ["O", 0.3736, 0.8724, 0.978], ["Lu", 0.3868, 0.0217, 0.6988], ["Lu", 0.3535, 0.3689, 0.5325], ["O", 0.9287, 0.6961, 0.5656], ["O", 0.2691, 0.7794, 0.4926], ["O", 0.2094, 0.5638, 0.6857], ["O", 0.6765, 0.1938, 0.6147], ["O", 0.5252, 0.3127, 0.9474], ["Lu", 0.5356, 0.3853, 0.6882], ["Lu", 0.0296, 0.2705, 0.8756], ["O", 0.4495, 0.4342, 0.7454], ["O", 0.6585, 0.2483, 0.7175], ["O", 0.2159, 0.2888, 0.4899], ["O", 0.4388, 0.2926, 0.8176], ["Lu", 0.9383, 0.5375, 0.9398], ["O", 0.7423, 0.5353, 0.964], ["Lu", 0.6338, 0.2574, 0.7911], ["O", 0.9631, 0.0152, 0.4926], ["Lu", 0.8151, 0.4856, 0.8458], ["O", 0.7474, 0.469, 0.5715], ["O", 0.6849, 0.4629, 0.791], ["O", 0.6651, 0.1419, 0.8545], ["Lu", 0.9347, 0.7829, 0.7524], ["O", 0.2349, 0.7388, 0.8799], ["O", 0.873, 0.8724, 0.8786], ["Lu", 0.4769, 0.4995, 0.8086], ["Lu", 0.7878, 0.5114, 0.7327], ["O", 0.2095, 0.3414, 0.8789], ["O", 0.0313, 0.4521, 0.619], ["O", 0.1006, 0.952, 0.8751], ["Lu", 0.5819, 0.5276, 0.9194], ["O", 0.5464, 0.0829, 0.7735], ["O", 0.3983, 0.2306, 0.6877], ["O", 0.7156, 0.6386, 0.8807], ["O", 0.6484, 0.139, 0.98], ["Lu", 0.0878, 0.27, 0.6047], ["Lu", 0.6944, 0.2864, 0.5544], ["Lu", 0.7068, 0.0288, 0.7373], ["O", 0.4855, 0.4119, 0.6203], ["Lu", 0.2802, 0.9242, 0.8975], ["O", 0.0342, 0.1368, 0.8235], ["Lu", 0.9328, 0.5025, 0.5592], ["Lu", 0.4497, 0.2074, 0.612], ["O", 0.7158, 0.4663, 0.6699], ["Lu", 0.2118, 0.7711, 0.6809], ["O", 0.7335, 0.7014, 0.7403], ["O", 0.5184, 0.6934, 0.5646], ["O", 0.8801, 0.3821, 0.9035], ["O", 0.2718, 0.2661, 0.5894], ["O", 0.5504, 0.7205, 0.9519]]}, "definitions": "The barrier for holes is the channel's valence edge less the insulator's, and that for electrons is the insulator's conduction edge less the channel's. By our own rule, the glass's valence edge passes over one filled level for every 20 anions, which in oxides usually puts it 0.2 to 0.7 eV under the highest, and with nitrogen can put it further. Its conduction edge passes over up to as many empty levels that are spread over fewer than ten atoms.", "run_times": ["r²SCAN and HSE06 on the channel's crystal in our DFT code (8 atoms): 26 s on 16 vCPUs (Intel Xeon).", "melt, quench and vibrations of the glass with PET-MAD, 6 runs (100 atoms): 776 to 1,995 s each on 4 vCPUs (AMD EPYC, Intel Xeon).", "r²SCAN relaxation of the glass in our DFT code, 6 runs (100 atoms): 135 to 831 s each on 16 vCPUs (AMD EPYC).", "levels of the glass in our DFT code, once with HSE06 and twice with dielectric-dependent PBE0, 6 runs (100 atoms): 531 to 915 s each on 16 vCPUs (AMD EPYC, Intel Xeon).", "melt and quench of the insulator on the channel with PET-MAD, 10 runs (214 atoms): 497 to 2,232 s each on 16 vCPUs (AMD EPYC, Intel Xeon).", "r²SCAN relaxation of the stack in our DFT code, 10 runs (214 atoms): 142 to 406 s each on 16 vCPUs (Intel Xeon)."]}